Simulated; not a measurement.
{"formula": "PNF2", "space_group": "Cmc2_1", "property": "Seebeck coefficient against doping and temperature", "of": {"carriers": "electrons"}, "method": {"name": "Boltzmann equation at a constant relaxation time, on HSE06's bands with spin–orbit coupling, as our own script fitted them to its levels and r²SCAN's", "program": "The DFT code and BoltzTraP2 26.3.1"}, "notes": ["BoltzTraP2 interpolated the bands from 260 k-points that symmetry leaves distinct, and misses further points near the edges by about 1 meV.", "Each mass is that of one parabolic band with as many electrons and the same conductivity or Seebeck coefficient.", "The values without an axis are for grains of all orientations side by side.", "While one sign of carrier conducts, the coefficient depends on how the relaxation time changes with energy, and not on its length. The second set of values has scattering in proportion to the density of states, which in doped crystals missed measurements by more, nearly always falling short, and sometimes had the wrong sign.", "Doping only moves the Fermi level in the static crystal's bands, which is crude at 10²¹ per cm³. Phonon drag and polarons are left out, and whether the crystal can be so doped or so heated isn't calculated.", "The remaining notes are on the crystal's structure and ground state.", "The gap of a halide in r²SCAN+rVV10 is typically 25 to 35% too narrow, by our tests."], "caution": "Some of these results are doubtful; see the notes after them.", "structure": {"cell": {"a": 8.373, "b": 5.143, "c": 4.907}, "sites": [["P", "4a", 0, 0.144, 0], ["N", "4a", 0, 0.0999, 0.3135], ["F", "8b", 0.1399, 0.3279, 0.9304]], "relaxed_in": "r²SCAN+rVV10", "starting_structure": "a calculated one from the Materials Project"}, "values": {"net_doping_per_cm3": [1e+18, 1e+19, 1e+20, 1e+21], "seebeck_coefficient_microvolt_per_K": {"300 K": [-421, -230, -87, -85], "600 K": [-557, -363, -206, -131], "900 K": [-677, -480, -300, -166]}, "seebeck_coefficient_with_scattering_by_density_of_states_microvolt_per_K": {"300 K": [-371, -184, -49, 65], "600 K": [-469, -274, -100, 21], "900 K": [-546, -349, -162, -28]}, "seebeck_coefficient_by_axis_microvolt_per_K": {"a": {"300 K": [-421, -229, -82, -41], "600 K": [-531, -336, -166, -72], "900 K": [-621, -424, -240, -108]}, "b": {"300 K": [-421, -229, -82, -41], "600 K": [-532, -336, -167, -73], "900 K": [-621, -425, -241, -108]}, "c": {"300 K": [-422, -231, -97, -117], "600 K": [-601, -409, -263, -167], "900 K": [-738, -542, -358, -198]}}, "conductivity_over_relaxation_time_1e18_per_ohm_m_s": {"300 K": [0.049, 0.49, 4.7, 27], "600 K": [0.042, 0.42, 3.8, 25], "900 K": [0.032, 0.32, 3.0, 24]}, "conductivity_over_relaxation_time_by_axis_1e18_per_ohm_m_s": {"a": {"300 K": [0.051, 0.51, 4.9, 17], "600 K": [0.042, 0.41, 3.5, 15], "900 K": [0.026, 0.26, 2.3, 13]}, "b": {"300 K": [0.049, 0.49, 4.6, 16], "600 K": [0.04, 0.39, 3.3, 14], "900 K": [0.025, 0.25, 2.2, 12]}, "c": {"300 K": [0.047, 0.47, 4.5, 47], "600 K": [0.046, 0.46, 4.6, 47], "900 K": [0.046, 0.46, 4.6, 46]}}, "fermi_level_above_the_conduction_band_bottom_eV": {"300 K": [-0.06, 0.01, 0.13, 0.29], "600 K": [-0.19, -0.06, 0.08, 0.26], "900 K": [-0.37, -0.19, 0.0, 0.23]}, "conductivity_mass_in_electron_masses": {"300 K": [0.58, 0.58, 0.6, 1.1], "600 K": [0.66, 0.67, 0.74, 1.1], "900 K": [0.87, 0.87, 0.93, 1.2]}, "seebeck_mass_in_electron_masses": {"300 K": [0.57, 0.57, 0.66, 3.0], "600 K": [0.82, 0.84, 1.1, 2.5], "900 K": [1.4, 1.4, 1.6, 2.4]}, "highest_power_factor_over_relaxation_time_1e10_W_per_m_K2_s": {"300 K": 20, "600 K": 43, "900 K": 66}, "doping_at_that_power_factor_per_cm3": {"300 K": 1e+21, "600 K": 1e+21, "900 K": 1e+21}, "seebeck_coefficient_at_that_power_factor_microvolt_per_K": {"300 K": -85, "600 K": -131, "900 K": -166}, "with_a_coefficient_of_at_least_100_microvolt_per_K": {"highest_power_factor_over_relaxation_time_1e10_W_per_m_K2_s": {"300 K": 3.4}, "doping_at_that_power_factor_per_cm3": {"300 K": 7e+19}, "seebeck_coefficient_at_that_power_factor_microvolt_per_K": {"300 K": -100}}, "gap_of_these_bands_eV": 7.66}, "ground_state": {"method": "r²SCAN+rVV10", "program": "dft", "energy_above_hull_meV_per_atom": 0, "magnetic_order": "none"}, "notes_on_the_results": {"notes": ["The bands are r²SCAN's, corrected by a fit to HSE06's own levels at 67 k-points. Near the edges the fit misses a point that is left out of it by about 1 meV, on average.", "The bands have a gap of 7.66 eV, against a gap of 6.62 eV in r²SCAN with spin–orbit coupling.", "Within 0.3 eV of their bottom, the conduction bands have minima at Γ (one valley) and at the zone-boundary point k = (1, 0, 0) (one valley, 0.25 eV higher). Here k is in the reciprocal axes of the conventional cell. Valleys with a barrier of under 15 meV between them count as one.", "The highest power factor is sought among the dopings of 10¹⁷ to 10²¹ per cm³ that give the coefficient the carriers' own sign, and leave the Fermi level within 0.5 eV of the gap. At 300, 600 and 900 K it is still rising at one of those limits. At 300 K its coefficient is under 100 μV/K in size, so the carriers' own conduction of heat would leave a poor thermoelectric."], "on_the_method": {"known_error": "In our only tests with gaps over 1 eV in r²SCAN, on three oxides and TiCoSb, whose gaps reach 2.2 eV, it fell short of all 14 measured coefficients, typically by a third."}}, "run_times": {"this_property": ["r²SCAN single point, 2 runs (8 atoms): 6 s (96 k-points) and 10 s (392 k-points) on 4 vCPUs (AMD EPYC).", "r²SCAN single point with band energies, 2 runs (8 atoms, 96 k-points): 6 s (bands at 12 k-points) and 12 s (bands at 113 k-points) on 4 vCPUs (AMD EPYC).", "r²SCAN+SOC single point with band energies, 2 runs (8 atoms, 96 k-points): 11 s (bands at 80 k-points) and 17 s (bands at 176 k-points) on 16 vCPUs (AMD EPYC).", "r²SCAN+SOC single point with band energies, 4 runs (8 atoms, 96 k-points): from 11 s (bands at 8 k-points) to 17 s (bands at 19 k-points) on 4 vCPUs (AMD EPYC), summing to 55 s.", "Gaussian-process model of a hybrid's correction to the bands, 3 runs: 1 to 2 s each on 4 vCPUs (AMD EPYC), summing to 4 s.", "HSE06+SOC single point with band energies, 2 runs (8 atoms, 64 k-points, light settings): 63 s (bands at 20 k-points) and 85 s (bands at 28 k-points) on 16 vCPUs (AMD EPYC).", "BoltzTraP2, band interpolation and Boltzmann transport (8 atoms, 10 bands, 260 irreducible k-points): 7 s on 4 vCPUs (AMD EPYC).", "BoltzTraP2, band interpolation and search for valleys (8 atoms, 10 bands, 260 irreducible k-points): 3 s on 4 vCPUs (AMD EPYC).", "Together these used 54 vCPU-minutes."]}}